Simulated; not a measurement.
{"formula": "Ag2TaV2Se6", "space_group": "C2/m", "property": "effective masses", "method": {"name": "r²SCAN without spin–orbit coupling or phonons, as the bare bands' conductivity masses, averaged over each edge's carriers at 300 K", "program": "The DFT code and BoltzTraP2 26.3.1", "known_error": "We have no test on magnets, whose masses depend strongly on the functional."}, "notes": ["A carrier's mass is the harmonic mean over directions.", "The distance to the next band is the least at one k-point, among the states within 0.1 eV of the edge.", "The masses are averaged over magnetic domains.", "Spin–orbit coupling on its heavy atoms can change the masses markedly.", "The moments are held in their order, which a real crystal may have lost at 300 K. Another order, even of nearly the same energy, can halve or double a heavy mass.", "The remaining notes are on the crystal's structure and ground state.", "r²SCAN can choose the wrong magnetic order, or give one to a crystal that really has none."], "caution": "Some of these results are doubtful; see the notes after them.", "values": {"electron_mass_mₑ": 3.0, "electron_masses_by_direction_mₑ": {"at 7° from the normal to the bc plane": 1.9, "along b": 3.2, "at 7° from c": 6.3}, "electron_density_of_states_mass_mₑ": 2.9, "effective_density_of_conduction_states_at_300_K_per_cm3": 1.2e+20, "distance_to_the_next_conduction_band_of_its_spin_eV": 0.13, "hole_mass_mₑ": 1.9, "hole_masses_by_direction_mₑ": {"along b": 1.8, "at 13° from [10−1]": 1.8, "at 11° from [101]": 2.1}, "hole_density_of_states_mass_mₑ": 2.8, "effective_density_of_valence_states_at_300_K_per_cm3": 1.2e+20, "distance_to_the_next_valence_band_of_its_spin_eV": 0.07}, "structure": {"cell": {"a": 6.397, "b": 10.931, "c": 6.726, "beta": 87.66}, "sites": [["Ag", "4g", 0, 0.331, 0], ["Ta", "2c", 0, 0, 0.5], ["V", "4h", 0, 0.3474, 0.5], ["Se", "4i", 0.316, 0, 0.734], ["Se", "8j", 0.1701, 0.167, 0.2808]], "relaxed_in": "r²SCAN", "starting_structure": "a calculated one from the Alexandria database"}, "ground_state": {"method": "r²SCAN", "program": "dft", "energy_above_hull_meV_per_atom": 62, "magnetic_order": "antiferromagnetic"}, "notes_on_the_results": {"notes": ["The gap of these bands, 0.38 eV, is well under HSE06's, 0.78, but HSE06 can overstate the gaps of such compounds, so either may be the nearer.", "The real crystal may be a metal, without these band edges.", "The magnetic cell is twice as large as the crystal's primitive cell. That folds the bands, so the next band can be the same one, brought from another wavevector.", "The remaining notes are on the crystal's structure and ground state.", "The crystal's relaxation moved far from the starting structure.", "In its magnetic order, a distortion strains the crystal by up to 0.3% and shifts atoms by up to 0.02 Å, which is averaged out in the structure that is given.", "Without a U, the gap in r²SCAN of a compound with moments on an open d shell can be several times too narrow."]}, "run_times": {"this_property": ["r²SCAN single point with band energies, 6 runs (22 atoms, 96 k-points, spin-polarised): from 32 s (bands at 1 k-point) to 4.9 min (bands at 320 k-points) on 16 vCPUs, summing to 12 min.", "BoltzTraP2, band interpolation and Boltzmann transport (22 atoms, 20 bands, 563 irreducible k-points): 13 s on 4 vCPUs (Intel Xeon).", "Together these used 3.3 vCPU-hours."]}}